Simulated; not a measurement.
{"formula": "V2Mn21C6", "space_group": "P1", "property": "orbital make-up of the electronic states", "method": {"name": "r²SCAN, with Löwdin's projections of the states", "program": "our DFT code", "known_error": "In our tests on 61 crystals, our DFT code and VASP agreed within 0.05 eV on a centre and 1 point on a share nine times in ten, but another choice of orbitals often changes a share by 10 to 60% of itself, and typically moves a centre by 0.1 eV, or by 0.3 for an early metal's d and 0.7 for a metal's p."}, "notes": ["Our DFT code projects the states on free atoms' orbitals, made orthogonal by Löwdin's method, and our own script averages over energy, so counts and shares are approximate.", "A shell's centre is the mean energy of the middle 80% of its filled states, over all its element's atoms, and its marks are the means around their 10% and 90% points. Its count includes its share of the bonds, so a formally empty shell has one too.", "Energies are from the Fermi level, and states are counted down to −12 eV, or −17 for V 3d and C 2p. A shell may have gaps between its marks, so its centre is a mean and needn't be a level. Weight in a distant band can pull a mark far out, and the centre too.", "Densities of states are of both spins, and are converged to about 5%, except beside narrow peaks and in dips. Those at the Fermi level are averaged over about 0.1 eV, so beside a steep edge they take in its tail.", "The rest of the states lies in shells that aren't named, such as most elements' outer s, or in no orbital, as between the atoms. Most metals' empty p shells aren't projected on, so their neighbours' counts and shares take in part of that weight.", "The remaining notes are on the crystal's structure and ground state.", "The crystal's structure is within 0.1 Å of space group C2/m.", "A non-collinear magnetic order, of which none was calculated, may be lower.", "r²SCAN can give a metal moments that are too large, or that the real one lacks, and can choose the wrong order.", "r²SCAN's large moments on Mn made several metals' volumes over 5% too large in our tests."], "caution": "The crystal's structure or ground state is in some doubt; see the notes after the results.", "structure": {"cell": {"a": 7.541, "b": 7.549, "c": 7.573, "alpha": 60.39, "beta": 60.58, "gamma": 60.16}, "sites": [["V", "1a", 0, 0, 0], ["V", "1a", 0.4912, 0.5051, 0.4845], ["Mn", "1a", 0.0925, 0.6392, 0.6331], ["Mn", "1a", 0.2335, 0.2646, 0.5829], ["Mn", "1a", 0.2341, 0.6086, 0.234], ["Mn", "1a", 0.2409, 0.9176, 0.5954], ["Mn", "1a", 0.2452, 0.2502, 0.2507], ["Mn", "1a", 0.25, 0.5803, 0.9023], ["Mn", "1a", 0.2524, 0.2404, 0.9095], ["Mn", "1a", 0.2544, 0.9021, 0.2558], ["Mn", "1a", 0.3975, 0.8688, 0.8578], ["Mn", "1a", 0.5808, 0.2631, 0.2395], ["Mn", "1a", 0.5897, 0.257, 0.9008], ["Mn", "1a", 0.5906, 0.915, 0.2469], ["Mn", "1a", 0.6265, 0.6323, 0.625], ["Mn", "1a", 0.6272, 0.1074, 0.6269], ["Mn", "1a", 0.63, 0.6383, 0.0912], ["Mn", "1a", 0.8596, 0.8665, 0.3991], ["Mn", "1a", 0.8608, 0.8716, 0.8647], ["Mn", "1a", 0.8618, 0.4006, 0.8626], ["Mn", "1a", 0.9054, 0.2508, 0.5817], ["Mn", "1a", 0.9055, 0.5828, 0.2431], ["Mn", "1a", 0.9067, 0.2429, 0.2482], ["C", "1a", 0.5232, 0.9794, 0.5225], ["C", "1a", 0.5237, 0.5388, 0.966], ["C", "1a", 0.5255, 0.9695, 0.9653], ["C", "1a", 0.963, 0.5326, 0.5275], ["C", "1a", 0.9647, 0.976, 0.523], ["C", "1a", 0.9673, 0.5257, 0.9668]], "relaxed_in": "r²SCAN", "starting_structure": "a calculated one from the Alexandria database"}, "values": {"filled_shells": {"V 3d": {"electrons_per_atom": 3.9, "centre_eV": -1.98, "lower_mark_eV": -3.8, "upper_mark_eV": -0.7}, "Mn 3d": {"electrons_per_atom": 5.7, "centre_eV": -2.76, "lower_mark_eV": -5.0, "upper_mark_eV": -0.7}, "C 2p": {"electrons_per_atom": 3.6, "centre_eV": -5.17, "lower_mark_eV": -7.0, "upper_mark_eV": -2.2}}, "states_at_the_fermi_level_per_eV_per_atom": 0.49, "mean_states_per_eV_per_atom_in_ranges_from_the_fermi_level": {"−1.5 to 0 eV": 0.78, "−0.3 to 0 eV": 0.58, "0 to 0.3 eV": 0.56, "0 to 1.5 eV": 0.85}, "shares_at_the_fermi_level_percent": {"Mn 3d": 83, "V 3d": 4, "C 2p": 4, "the rest": 9}, "states_at_the_fermi_level_per_eV_per_atom_of_its_element": {"V 3d": 0.28, "Mn 3d": 0.56, "C 2p": 0.087}}, "ground_state": {"method": "r²SCAN", "program": "our DFT code", "energy_above_hull_meV_per_atom": 119, "magnetic_order": "ferrimagnetic", "kind_of_order_is_decided_in_this_method": false}, "notes_on_the_results": {"notes": ["Within 1.5 eV of the Fermi level the density of states, per eV and atom and averaged over about 0.1 eV, is highest (1.15) at +1.25 eV. Within 1.5 eV of the Fermi level it is lowest (0.49) at the Fermi level.", "The remaining notes are on the crystal's structure and ground state.", "The crystal's relaxation began in space group Fm-3m with 29 atoms in the primitive cell, and didn't keep that symmetry.", "The magnetic order is undecided, since the lowest states are too close to rank with confidence."]}, "run_times": {"this_property": ["Our DFT code, r²SCAN single point with density of states (29 atoms, 6×6×6 k-mesh, 11×11×11 k-mesh for the density of states, spin-polarised): 52 min on 16 vCPUs (Intel Xeon)."]}}